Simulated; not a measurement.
{"formula": "ZnInGaO4", "space_group": "R3m", "property": "Pockels effect", "method": {"name": "r²SCAN perturbation theory for χ⁽²⁾, the Raman tensors, the Born charges and the vibrations at Γ, in a clamped cell at 0 K and at low optical frequency", "program": "The DFT code, with our own scripts for combining those by Veithen, Gonze and Ghosez's formula", "known_error": "In our tests on ten bulk crystals with gaps over 1.5 eV in r²SCAN, a main entry was typically 16% from the measured one and 0.6 to 1.3 times it, but three or four times off against films of AlN and GaN, and other entries were rougher."}, "notes": ["r is in Voigt's notation, with x along a and z along c. Symmetry gives the entries that aren't listed, and all change sign in the inverted crystal.", "Each largest value is over all polarisations of the light and directions of the field. The field's sense, which isn't given, is the one that makes r positive, and its parts' signs follow that.", "A field E changes the refractive index n by −n³rE/2.", "r²SCAN can make the gap of an oxide of Zn far too narrow and the electrons' response too large, as in our tests it made ZnO's d₃₃ three times what Zu et al. (arXiv:2304.14532) measured.", "The remaining notes are on the crystal's structure and ground state.", "The gap of an oxide of Zn, Cd, In or tetravalent Sn in r²SCAN is often half the real one."], "values": {"largest_r_pm_per_V": 0.64, "largest_n3r_pm_per_V": 5.24, "largest_n3r_over_the_permittivity_along_the_field_pm_per_V": 0.46, "of_the_largest_r": {"light_polarised": "along c", "field": "along c", "electrons_part_pm_per_V": 0.15, "ions_part_pm_per_V": 0.49, "clamped_permittivity_along_the_field": 13.0, "vibrations_that_give_most": [{"frequency_cm-1": 192, "part_pm_per_V": 0.34, "kinetic_energy": "35% on O, 34% on In and 27% on Ga"}, {"frequency_cm-1": 339, "part_pm_per_V": 0.34, "kinetic_energy": "55% on O and 45% on Ga"}, {"frequency_cm-1": 595, "part_pm_per_V": -0.18, "kinetic_energy": "94% on O"}]}, "of_the_largest_n3r_over_the_permittivity": {"light_polarised": "at θ = 36° from z and φ = −30° from x", "field": "at θ = 59° from z and φ = 150° from x", "refractive_index": 2.017, "r_pm_per_V": 0.58, "electrons_part_pm_per_V": 0.41, "ions_part_pm_per_V": 0.18, "clamped_permittivity_along_the_field": 10.3, "vibrations_that_give_most": [{"frequency_cm-1": 192, "part_pm_per_V": 0.18, "kinetic_energy": "35% on O, 34% on In and 27% on Ga"}, {"frequency_cm-1": 339, "part_pm_per_V": 0.17, "kinetic_energy": "55% on O and 45% on Ga"}]}, "r_pm_per_V": {"r33": -0.64, "r51": 0.42, "r13": -0.08, "r22": 0.04}, "electrons_parts_pm_per_V": {"r33": -0.15, "r51": 0.5, "r13": 0.5, "r22": 0.11}, "ions_parts_pm_per_V": {"r33": -0.49, "r51": -0.08, "r13": -0.57, "r22": -0.07}, "refractive_indices_for_light_polarised": {"across c": 2.024, "along c": 2.014}}, "structure": {"cell": {"a": 3.311, "c": 25.763}, "sites": [["Zn", "3a", 0, 0, 0], ["In", "3a", 0, 0, 0.2157], ["Ga", "3a", 0, 0, 0.4316], ["O", "3a", 0, 0, 0.0978], ["O", "3a", 0, 0, 0.3553], ["O", "3a", 0, 0, 0.5074], ["O", "3a", 0, 0, 0.9235]], "relaxed_in": "r²SCAN", "starting_structure": "a calculated one from the Materials Project"}, "ground_state": {"method": "r²SCAN", "program": "dft", "energy_above_hull_meV_per_atom": 22, "magnetic_order": "none"}, "notes_on_the_results": {"notes": ["The electrons' response keeps r²SCAN's own gap, which is about 1.8 eV on its k-mesh, though a mesh can miss the band edges. The cell is clamped, as above its acoustic resonances, so the part that a piezoelectric strain adds is left out.", "The product n³r is largest for about the same light and field as r."]}, "run_times": {"this_property": ["r²SCAN DFPT Raman tensors and χ⁽²⁾ with their ground state (7 atoms, 121 k-points, 864-point k-mesh for the field's response in a reduced basis): 28 min on 16 vCPUs (AMD EPYC).", "r²SCAN DFPT Γ-point phonons, permittivity and Born charges with their ground state (7 atoms, 256 k-points, 256-point k-mesh for the field's response in a reduced basis): 5.9 min on 16 vCPUs (Intel Xeon).", "Together these used 9.0 vCPU-hours."]}}